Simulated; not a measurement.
{"formula": "IrTe6Br3", "space_group": "R-3c", "property": "point defect", "of": {"defect": "F on Br's site"}, "method": {"name": "r²SCAN+rVV10 supercell at one k-point, searched from several starting structures in PBEsol, corrected for its size, and set against HSE06's band edges", "program": "VASP 6.6.1, with our DFT code for the band edges and the permittivity, and pydefect 0.10.1 for the correction", "known_error": "This sort of defect wasn't checked systematically, but donors' levels deeper than 0.1 eV were 0.4 eV from measured ones on average, and anion vacancies' 0.6 eV; formation energies were 0.5 eV off for Schottky and Frenkel pairs, nearly all in halides, and a like calculation of neutral oxygen vacancies was 0.8 eV off."}, "notes": ["Charges from +2 to −2 were calculated, in a supercell of 60 atoms whose images lie 9.8 Å apart. There, at one mean-value k-point, away from Γ, VASP relaxed 15 defect structures with PBEsol, and then, with r²SCAN+rVV10, the best at each charge that the defect held. A relaxation stops, often at its first step in the second functional, once it is predicted to gain under 4 meV more in the first or 8 meV in the second, and that gain is counted. One that runs out of steps may have up to 50 meV left. The size correction (after Kumagai and Oba) uses a static permittivity of 13 to 44 by axis.", "An electron that might trap itself beside it wasn't sought. Only the nearest neighbours are listed, so longer bonds may be left out.", "The remaining notes are on the crystal's structure and ground state.", "In our tests on compounds of Rh, Ir, Pd, Pt or Au with oxygen or a halogen, the gap in r²SCAN+rVV10 was typically 30 to 50% narrower than HSE06's, which may itself be too wide.", "With spin–orbit coupling a gap in r²SCAN+rVV10 is usually too narrow, so it needn't be nearer the real one than the gap without."], "caution": "Some of these results are doubtful; see the notes after them.", "values": {"host_band_gap_eV": 1.67, "stable_charges": [0], "transition_levels": [], "formation_energy_with_fermi_level_at_valence_band_top_eV": {"0": 0.54}, "formation_energy_with_fermi_level_in_mid_gap_eV": 0.54, "growth_for_these_energies": {"chemical_potentials_from_elements_at_0_K_eV": {"F": -2.84, "Br": -0.68}, "in_equilibrium_with": ["elemental Te", "solid IrTe₃ (structure by analogy)", "solid TeF₄ from the Materials Project"]}}, "structure": {"cell": {"a": 14.773, "c": 9.832}, "sites": [["Ir", "6a", 0, 0, 0.25], ["Te", "36f", 0.0746, 0.1715, 0.0951], ["Br", "18e", 0.7296, 0, 0.25]], "relaxed_in": "r²SCAN+rVV10", "starting_structure": "a calculated one from the Materials Project"}, "ground_state": {"method": "r²SCAN+rVV10", "program": "our DFT code", "energy_above_hull_meV_per_atom": 0, "magnetic_order": "none"}, "notes_on_the_results": {"notes": ["Aligned by the mean electrostatic potential, HSE06's valence-band top lies 0.24 eV below r²SCAN+rVV10's, and its conduction-band bottom 0.16 eV above r²SCAN+rVV10's, whose gap is 1.27 eV with the supercell's settings. These values leave out spin–orbit coupling, which narrows the ground state's gap by 0.32 eV. Unless it is said below, a deep level stays put while those edges move, so its depth changes by that edge's shift.", "The defect is neutral at every Fermi level, with no level in the gap.", "At a charge of 0, it has 2 Te at 2.34 Å, where Br had 2 Te at 2.93 Å, and lies 0.7 Å off the site.", "By these energies the crystal can't form from Br₂ at 1000 K and 1 bar (−1.08 eV for Br), so the growth that needs the least of that gas is taken, whether or not it is the best.", "The remaining notes are on the crystal's structure and ground state.", "The ground state's band edges weren't searched for again with spin–orbit coupling, so its gap with that may be too wide."]}, "run_times": {"this_property": ["Our DFT code, r²SCAN single point, 2 runs (20 atoms): 15 s (3×3×3 k-mesh) and 26 s (4×4×4 k-mesh) on 4 vCPUs (AMD EPYC).", "Our DFT code, r²SCAN single point with band energies, 2 runs (20 atoms, 3×3×3 k-mesh): 13 s (bands at 21 k-points) and 18 s (bands at 37 k-points) on 16 vCPUs (AMD EPYC).", "Our DFT code, r²SCAN single point with band energies (20 atoms, 28 k-points, bands at 4 k-points): 24 s on 4 vCPUs (AMD EPYC).", "Our DFT code, HSE06 single point with band energies (20 atoms, 3×3×3 k-mesh, bands at 2 k-points): 3.2 min on 16 vCPUs (AMD EPYC).", "Our DFT code, r²SCAN DFPT Γ-point phonons, permittivity and Born charges with their ground state (20 atoms, 54 k-points, further k-points of its own for the field's response): 4.2 min on 16 vCPUs (AMD EPYC).", "Our DFT code, r²SCAN DFPT Γ-point phonons with their ground state (20 atoms, 175 k-points): 4.8 min on 16 vCPUs (AMD EPYC).", "pydefect, finite-size charge corrections, 15 runs: 2 to 7 s each on 4 vCPUs (AMD EPYC), summing to 49 s.", "Its runs, timed or not, include those on the perfect crystal, and any on an element, but not those behind its hull of competing phases."]}}